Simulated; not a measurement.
{"material": "amorphous Al₅₁Ti₄₀Mg₉ oxide", "family": "amorphous high-κ oxides", "design": {"base": "Al", "second": "Mg", "second_percent": 9, "third": "Ti", "third_percent": 40, "fourth": null, "fourth_percent": 0, "nitrogen": 0}, "nominal_atomic_percent": {"Al": 19.21, "Mg": 3.39, "O": 62.34, "Ti": 15.07}, "method": "One cell of this glass, which learned potentials quenched from the melt and DFT then relaxed. One cell's values scatter about the glass's. Springs kept the hot anions from pairing. So fast a quench leaves more disorder than a real glass has, and the composition may really crystallise or unmix. VASP then calculated the cells in r²SCAN+rVV10 at one k-point, without spin. A cell counts as relaxed if no force is over 0.15 eV/Å. A learned potential proposes how the ions follow a strain or a field, and directions in which it slides are pinned. That can leave one cell's modulus a fifth too high. The moduli are Voigt's averages, an upper bound. Neighbours are counted within 1.32 times the cation's usual distance to its three nearest anions, and their means are over the cations. The mean bond length averages each kind of bond's median. The formation energy is from the elements' crystals and molecules, whose runs had their own cutoff and k-meshes, with no correction. The electrons' responses are plain r²SCAN's. The spectrum is of independent electrons on a finer mesh, with the empty bands raised by HSE06's shift. Tauc's line is fitted where α is 30,000 to 200,000 per cm, and no gap is given where it ends well below the cells' lowest transitions. The index is at 633 nm, from ε∞ in a finite field, with that spectrum's dispersion.", "check_against_measurements": {"summary": "Against measurements on dense films and bulk glasses of oxides and oxynitrides, this method's mean error, and its root-mean-square error in a change, were: density 1% low and 5% (45 cases); Young's modulus 18% low and 21% (29 cases); index 1% high and 3% (34 cases); dielectric constant κ 3% low and 37% (76 cases); Tauc gap 13% low and 23% (31 cases, and 1 with no value). Over amorphous materials of all sorts, they were 1% high and 2% for 50 bond lengths, and 1% high and 13% for 53 coordination numbers. No formation energy or thermal conductivity was compared.", "properties": {"density": {"bar": "met", "least_change_taken_as_resolved": "12%"}, "Young's modulus": {"bar": "missed, with an error in a change of 21% (23% among films), against a bar of 11% and 64% for predicting no change", "least_change_taken_as_resolved": "26%"}, "refractive index": {"bar": "missed, with an error in a change of 4.1% among films, against a bar of 3.5% and 19% for predicting no change", "least_change_taken_as_resolved": "7%"}, "dielectric constant κ": {"bar": "missed, with an error in a change of 37% (45% among films), against a bar of 15% and 90% for predicting no change", "least_change_taken_as_resolved": "57%"}, "Tauc gap": {"bar": "missed, with an error in a change of 23%, against a bar of 9% and 39% for predicting no change", "least_change_taken_as_resolved": "26%"}, "mean bond length": {"bar": "missed, with an error in a change of 2.7% among films, against a bar of 2% and 22% for predicting no change", "least_change_taken_as_resolved": "4%"}, "mean coordination number": {"bar": "missed, with an error in a change of 13% (15% among films), against a bar of 10% and 69% for predicting no change", "least_change_taken_as_resolved": "17%"}}}, "atoms_in_the_cell": {"Al": 20, "Mg": 3, "O": 63, "Ti": 15}, "density_g_per_cm3": 3.388, "youngs_modulus_gpa": 124.714, "mean_coordination": 4.895, "mean_bond_length_angstrom": 1.868, "formation_energy_ev_per_atom": -3.245, "bulk_modulus_gpa": 114.928, "shear_modulus_gpa": 47.271, "failures": [], "structure_from_the_learned_potential": {"cubic_cell_side_angstrom": 10.474, "positions_angstrom": {"Al": [[4.804, 1.763, 8.543], [7.523, 9.377, 6.671], [1.64, 8.294, 10.402], [9.754, 3.375, 3.757], [3.073, 3.816, 3.178], [9.404, 0.171, 4.761], [7.793, 2.231, 5.413], [2.812, 3.638, 10.431], [2.715, 3.957, 7.616], [6.278, 6.485, 5.247], [0.089, 4.811, 9.088], [5.86, 4.214, 7.047], [1.095, 2.236, 2.012], [3.638, 5.937, 5.279], [7.696, 2.995, 8.666], [8.883, 3.761, 1.145], [2.469, 6.918, 2.693], [2.601, 0.648, 9.982], [8.791, 5.05, 6.484], [6.641, 9.268, 4.027]], "Mg": [[6.422, 1.659, 0.756], [3.635, 8.943, 5.108], [6.767, 6.783, 2.064]], "O": [[9.852, 2.456, 1.851], [9.276, 4.257, 8.008], [6.352, 8.657, 2.381], [9.371, 4.787, 2.652], [4.385, 3.437, 7.806], [1.092, 1.426, 0.347], [6.279, 2.412, 4.429], [9.142, 9.099, 7.219], [0.739, 6.343, 8.447], [10.202, 9.799, 1.529], [2.889, 5.477, 3.702], [5.108, 8.663, 0.003], [4.726, 3.924, 2.515], [9.787, 6.516, 6.127], [0.138, 9.293, 4.246], [8.762, 3.936, 5.143], [7.13, 8.197, 5.345], [7.193, 2.948, 6.928], [9.915, 5.063, 0.279], [3.671, 8.529, 7.09], [8.698, 7.424, 1.694], [1.652, 3.943, 9.099], [1.037, 3.132, 3.789], [8.467, 7.01, 9.001], [0.948, 8.505, 6.998], [8.241, 9.889, 3.49], [0.573, 6.762, 3.453], [1.307, 7.11, 1.212], [1.629, 0.858, 3.031], [7.974, 0.291, 0.714], [2.917, 7.655, 9.365], [2.198, 7.249, 5.409], [0.224, 0.74, 5.971], [5.117, 4.874, 5.541], [5.074, 1.232, 6.786], [3.569, 2.163, 9.957], [1.727, 0.368, 8.452], [4.137, 0.092, 9.037], [6.624, 4.441, 8.796], [7.232, 3.367, 1.781], [9.597, 0.788, 8.819], [6.308, 6.215, 0.302], [6.375, 9.324, 7.928], [9.089, 1.794, 4.191], [5.24, 6.905, 8.571], [4.73, 7.282, 4.91], [6.387, 1.915, 9.307], [2.923, 0.398, 5.412], [1.821, 2.933, 6.54], [5.004, 0.468, 1.533], [3.971, 7.107, 1.693], [2.731, 8.674, 3.199], [0.207, 8.766, 9.497], [3.444, 2.612, 4.419], [7.134, 5.749, 6.701], [6.775, 5.725, 3.664], [8.751, 2.77, 10.116], [3.77, 5.054, 10.302], [2.481, 9.671, 0.745], [5.183, 10.109, 4.388], [2.241, 3.513, 1.613], [2.947, 5.592, 6.963], [7.877, 0.396, 5.803]], "Ti": [[6.259, 3.929, 3.284], [4.665, 1.277, 5.121], [1.786, 1.822, 5.188], [10.093, 6.283, 1.843], [9.913, 7.701, 8.218], [0.299, 10.363, 7.627], [8.435, 9.377, 1.766], [4.569, 9.287, 1.588], [0.436, 7.572, 5.144], [9.668, 1.133, 0.063], [1.257, 9.679, 2.687], [6.838, 6.2, 8.999], [4.797, 8.95, 8.558], [4.444, 6.638, 10.444], [2.361, 7.329, 7.521]]}}, "structure_relaxed_by_dft": {"cubic_cell_side_angstrom": 10.465, "positions_angstrom": {"Al": [[4.802, 1.753, 8.541], [7.522, 9.366, 6.666], [1.646, 8.283, 10.4], [9.727, 3.363, 3.743], [3.086, 3.813, 3.168], [9.385, 0.171, 4.761], [7.774, 2.226, 5.404], [2.808, 3.631, 10.428], [2.723, 3.952, 7.613], [6.266, 6.473, 5.238], [0.095, 4.81, 9.073], [5.854, 4.206, 7.042], [1.091, 2.226, 2.018], [3.63, 5.929, 5.274], [7.689, 2.985, 8.659], [8.883, 3.77, 1.135], [2.469, 6.912, 2.69], [2.6, 0.642, 9.981], [8.778, 5.048, 6.473], [6.628, 9.245, 4.016]], "Mg": [[6.412, 1.665, 0.765], [3.626, 8.936, 5.112], [6.783, 6.775, 2.053]], "O": [[9.842, 2.462, 1.849], [9.275, 4.262, 7.992], [6.352, 8.642, 2.37], [9.365, 4.792, 2.654], [4.388, 3.426, 7.802], [1.089, 1.415, 0.355], [6.263, 2.411, 4.421], [9.149, 9.088, 7.194], [0.741, 6.345, 8.435], [10.191, 9.789, 1.543], [2.885, 5.472, 3.693], [5.107, 8.658, 10.461], [4.733, 3.927, 2.502], [9.778, 6.508, 6.122], [0.132, 9.295, 4.263], [8.739, 3.934, 5.126], [7.122, 8.186, 5.344], [7.189, 2.946, 6.922], [9.918, 5.065, 0.273], [3.672, 8.527, 7.093], [8.695, 7.422, 1.679], [1.656, 3.94, 9.089], [1.022, 3.124, 3.788], [8.464, 7.004, 8.99], [0.961, 8.505, 6.995], [8.229, 9.87, 3.492], [0.572, 6.768, 3.453], [1.313, 7.093, 1.208], [1.627, 0.855, 3.034], [7.975, 0.311, 0.723], [2.915, 7.64, 9.361], [2.19, 7.228, 5.42], [0.217, 0.756, 5.958], [5.112, 4.87, 5.535], [5.073, 1.216, 6.783], [3.568, 2.158, 9.958], [1.722, 0.385, 8.447], [4.126, 0.09, 9.024], [6.62, 4.438, 8.791], [7.238, 3.372, 1.779], [9.577, 0.788, 8.802], [6.302, 6.214, 0.302], [6.395, 9.306, 7.937], [9.062, 1.784, 4.171], [5.224, 6.891, 8.562], [4.72, 7.276, 4.902], [6.384, 1.909, 9.305], [2.916, 0.393, 5.406], [1.832, 2.937, 6.53], [5.001, 0.476, 1.538], [3.964, 7.131, 1.688], [2.703, 8.658, 3.222], [0.211, 8.764, 9.503], [3.443, 2.594, 4.392], [7.124, 5.745, 6.694], [6.774, 5.724, 3.658], [8.753, 2.776, 10.101], [3.766, 5.045, 10.299], [2.485, 9.66, 0.744], [5.175, 10.093, 4.378], [2.24, 3.503, 1.617], [2.959, 5.582, 6.962], [7.863, 0.397, 5.804]], "Ti": [[6.266, 3.927, 3.28], [4.656, 1.265, 5.116], [1.784, 1.825, 5.177], [10.088, 6.28, 1.84], [9.909, 7.707, 8.222], [0.301, 10.367, 7.615], [8.417, 9.373, 1.764], [4.563, 9.281, 1.578], [0.429, 7.571, 5.148], [9.661, 1.137, 0.06], [1.244, 9.667, 2.698], [6.828, 6.197, 8.987], [4.802, 8.946, 8.546], [4.438, 6.632, 10.433], [2.357, 7.316, 7.517]]}}, "run_times": ["melt and quench on the learned potential PET-MAD-S 1.6 (with VASP's single points, to correct its pressure), 6 runs (98 to 101 atoms): 6,552 to 9,661 s each on 4 vCPUs (AMD EPYC).", "r²SCAN+rVV10 relaxation in VASP, 6 runs (98 to 101 atoms): 398 to 1,717 s each on 16 vCPUs (AMD EPYC, Intel Xeon).", "r²SCAN response to a field in VASP, 4 runs (98 to 101 atoms): 1,556 to 1,748 s each on 16 vCPUs (AMD EPYC, Intel Xeon).", "r²SCAN+rVV10 force constants in VASP, 4 runs (98 to 101 atoms): 531 to 1,385 s each on 16 vCPUs (AMD EPYC, Intel Xeon).", "r²SCAN+rVV10 elastic constants in VASP, 6 runs (98 to 101 atoms): 871 to 2,352 s each on 16 vCPUs (AMD EPYC, Intel Xeon).", "HSE06 levels in VASP, 4 runs (98 to 101 atoms): 184 to 358 s each on 16 vCPUs (AMD EPYC).", "r²SCAN optical spectrum in VASP, 4 runs (98 to 101 atoms): 507 to 748 s each on 16 vCPUs (AMD EPYC)."]}